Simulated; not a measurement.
{"formula": "LiAsBr4", "space_group": "C2/c", "property": "effective masses", "method": {"name": "r²SCAN+rVV10 without spin–orbit coupling or phonons, as the bare bands' conductivity masses, averaged over each edge's carriers at 300 K", "program": "The DFT code and BoltzTraP2 26.3.1", "known_error": "In our tests against HSE06 with spin–orbit coupling, r²SCAN's mean masses were 8% off for the electrons of 12 semiconductors and 13% off for the holes of nine, which were mostly too light."}, "notes": ["A carrier's mass is the harmonic mean over directions.", "The distance to the next band is the least at one k-point, among the states within 0.1 eV of the edge.", "Coordinates of k are in the reciprocal axes of the conventional cell.", "The remaining notes are on the crystal's structure and ground state.", "The gap of a halide in r²SCAN+rVV10 is typically 25 to 35% too narrow, by our tests."], "structure": {"cell": {"a": 7.664, "b": 15.485, "c": 6.65, "beta": 124.91}, "sites": [["Li", "4e", 0, 0.0687, 0.25], ["As", "4e", 0, 0.5827, 0.25], ["Br", "8f", 0.2298, 0.3137, 0.7352], ["Br", "8f", 0.2431, 0.0604, 0.7608]], "relaxed_in": "r²SCAN+rVV10", "starting_structure": "a calculated one from the Alexandria database"}, "values": {"electron_mass_mₑ": 2.2, "electron_masses_by_direction_mₑ": {"at 3° from the normal to the ab plane": 1.1, "at 3° from a": 4.2, "along b": 4.3}, "electron_mass_within_layers_mₑ": 1.8, "electron_density_of_states_mass_mₑ": 4.1, "effective_density_of_conduction_states_at_300_K_per_cm3": 2.1e+20, "conduction_bottom_at": "near k = (0.25, 1, 0.09)", "distance_to_the_next_conduction_band_eV": 0.03, "hole_mass_mₑ": 1.4, "hole_masses_by_direction_mₑ": {"along b": 1.1, "at 13° from c": 1.2, "at 13° from the normal to the bc plane": 2.8}, "hole_mass_within_layers_mₑ": 1.7, "hole_density_of_states_mass_mₑ": 2.0, "effective_density_of_valence_states_at_300_K_per_cm3": 7.2e+19, "valence_top_at": "near k = (0.07, 1, −0.02)", "distance_to_the_next_valence_band_eV": 0.02}, "ground_state": {"method": "r²SCAN+rVV10", "program": "dft", "energy_above_hull_meV_per_atom": 36, "magnetic_order": "none"}, "run_times": {"this_property": ["r²SCAN+rVV10 single point with band energies, 6 runs (12 atoms, 36 k-points): from 8 s (bands at 56 k-points) to 20 s (bands at 320 k-points) on 16 vCPUs, summing to 79 s.", "r²SCAN+rVV10 single point with band energies (12 atoms, 36 k-points, bands at 2 k-points): 11 s on 4 vCPUs (Intel Xeon).", "BoltzTraP2, band interpolation and Boltzmann transport (12 atoms, 6 bands, 710 irreducible k-points): 29 s on 4 vCPUs (Intel Xeon).", "Together these used 24 vCPU-minutes."]}}